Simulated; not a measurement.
{"formula": "UMoO4", "space_group": "Cmmm", "property": "Bader charges", "method": {"name": "r²SCAN+U (U = 1 eV on uranium and 2.7 eV on Mo), with Bader's analysis of the density", "program": "our DFT code", "known_error": "In our tests on over 100 crystals, our DFT code's and VASP's mean charges of an element differed by 0.01 e in the median, and by about 0.3 e at most, in perchlorates, where our DFT code's match a calculation with all the electrons."}, "notes": ["A Bader charge is not an oxidation state: in a salt it's usually smaller, and in an alloy it also counts how the atoms share the space.", "Our own script averages the atoms' charges, and gives any maximum of the density on a bond between two like atoms of a non-metal or metalloid to those atoms.", "The values leave out spin–orbit coupling.", "The remaining notes are on the crystal's structure and ground state.", "The ground state's moments on uranium are the spins alone, without the orbital moments that spin–orbit coupling brings. The real moments on uranium, and their order, may be quite different, or they may vanish.", "The gap in r²SCAN+U may be too narrow, but a U on Mo or W can also open a gap in a crystal that is really a metal.", "r²SCAN+U can choose the wrong magnetic order, or give one to a crystal that really has none."], "caution": "The crystal's structure or ground state is in some doubt; see the notes after the results.", "structure": {"cell": {"a": 6.799, "b": 6.878, "c": 3.474}, "sites": [["U", "2a", 0, 0, 0], ["Mo", "2c", 0.5, 0, 0.5], ["O", "4g", 0.3102, 0, 0], ["O", "4j", 0, 0.1932, 0.5]], "relaxed_in": "r²SCAN+U (U = 1 eV on uranium and 2.7 eV on Mo)", "starting_structure": "a calculated one from the Alexandria database"}, "values": {"mean_charges_e": {"U": 2.85, "Mo": 2.04, "O": -1.22}, "mean_basin_volumes_Å3": {"U": 15.5, "Mo": 13.0, "O": 13.2}}, "ground_state": {"method": "r²SCAN+U", "program": "our DFT code", "energy_above_hull_meV_per_atom": 18, "magnetic_order": "ferromagnetic"}, "notes_on_the_results": {"notes": ["The remaining notes are on the crystal's structure and ground state.", "The crystal lies 18 meV per atom above another structure of this formula, one built by analogy with a form of CrUO₄, in space group Pbcn.", "A U works against bonds between atoms of Mo or W, and favours moments in their place. In this crystal, atoms of Mo or W have moments, and their polyhedra share edges or faces. Not all such neighbours really bond. But if these do, their moments, their couplings and the gap may be false, and a form with shorter bonds may be more stable. An oxide may also seem much more stable than it is: of 36 with such moments, the U lowered the energy above the hull in 28, and by over 100 meV per atom in 11."]}, "run_times": {"this_property": ["Our DFT code, r²SCAN+U single point with Bader charges (6 atoms, 448 k-points, spin-polarised): 48 s on 4 vCPUs (Intel Xeon)."]}}